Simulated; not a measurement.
{"material": "amorphous Ge₀.₇B₀.₃O₁.₁₃N₀.₄₈ on 4H-SiC", "family": "amorphous insulators on GaN and silicon carbide", "design": {"channel": "4H-SiC", "host": "Ge", "guest": "B", "share": 0.3, "nitrogen": 0.3}, "what": "one periodic stack of amorphous Ge₀.₇B₀.₃O₁.₁₃N₀.₄₈ and 4H-SiC(0001), with two interfaces", "formula": "B14C120Ge33H24N26O60Si120", "method": "Quenched from the melt with the learned potential PET-MAD, and partly relaxed in r²SCAN with the channel's inner planes held. The barriers use this stack's line-up, HSE06 edges for the channel, and dielectric-dependent PBE0 edges for the vibrating glass. The channel is two mirrored halves, whose backs are capped with hydrogen and face each other across a gap.", "check_against_measurements": {"summary": "Barriers for holes were compared with 18 photoemission values from three groups, mostly of simple oxides on GaN. A change of insulator within one group's values was 0.63 eV off, against 1.03 eV for predicting no change, but among the metal oxides alone it was hardly better than predicting no change. Barriers for electrons failed the same check (1.6 eV off, no better than no change), and oxynitrides, the interface's own dipole and the other properties are unchecked.", "properties": {"barrier for holes": {"bar": "missed, with an error in a change of 0.63 eV, where 0.5 was allowed and predicting no change gives 1.03", "least_change_taken_as_resolved": "0.65 eV"}}, "failed": {"barrier for electrons": "an error in a change of 1.63 eV, against a bar of 0.50 and 1.60 for predicting no change"}}, "known_limit": "Against 12 measured cases on GaN and SiC, ten of this method's conduction edges were within about 0.8 eV, as often high as low. MgO's was about 3 eV too low, and that of an oxide of Al and Ti 1.5 eV too high. So a change in the barrier for electrons between insulators was no better than predicting none.", "caveats": ["By our own rule, a cell is partly crystallised if its cations' strongest Bragg peak is over half a perfect crystal's. Glassy ones have 0.15 to 0.4 of it, and some lie between.", "The hybrid's gaps of these glasses can miss those of real films by about 2 eV either way. Silica's is 9.9 eV against a measured 8.9 (Afanas'ev and Stesmans, 2000), and MgO's barriers on GaN are 2.3 eV for holes and 0.1 for electrons, against a measured 1.2 and 2.8 (Supardan and colleagues, 2019)."], "quench_ps": 13.8, "partly_crystallised": false, "strongest_bragg_peak_of_the_cations": 0.185, "barriers_ev": {"electrons": null, "holes": null}, "r2scan_gap_at_one_k_point_ev": 0.105, "largest_force_left_ev_angstrom": 0.89, "structure_from_learned_potential": {"lattice_angstrom": [[9.228, 5.328, 0.0], [-9.228, 5.328, 0.0], [0.0, 0.0, 46.686]], "sites_fractional": [["Si", 0.0027, 0.512, 0.5877], ["Si", 0.1709, 0.8466, 0.589], ["Si", 0.0063, 0.008, 0.5861], ["Si", 0.1679, 0.3404, 0.5873], ["Si", 0.3366, 0.6773, 0.5894], ["Si", 0.3439, 0.1876, 0.5885], ["Si", 0.5027, 0.5066, 0.5847], ["Si", 0.6729, 0.8378, 0.5867], ["Si", 0.5101, 0.0111, 0.5899], ["Si", 0.6733, 0.3408, 0.5858], ["Si", 0.833, 0.6752, 0.5851], ["Si", 0.8385, 0.1716, 0.5871], ["C", 0.1697, 0.6777, 0.5748], ["C", 0.3409, 0.0129, 0.5766], ["C", 0.173, 0.1754, 0.5736], ["C", 0.3343, 0.5069, 0.5741], ["C", 0.5065, 0.8427, 0.575], ["C", 0.5067, 0.3415, 0.5725], ["C", 0.6673, 0.6722, 0.5718], ["C", 0.8387, 0.0058, 0.5733], ["C", 0.6723, 0.1726, 0.5735], ["C", 0.8369, 0.5092, 0.5727], ["C", 0.0037, 0.8406, 0.5735], ["C", 0.0026, 0.3423, 0.5741], ["Si", 0.1671, 0.6688, 0.5339], ["Si", 0.335, 0.0024, 0.5344], ["Si", 0.1682, 0.1682, 0.5332], ["Si", 0.3328, 0.5013, 0.5335], ["Si", 0.501, 0.8353, 0.534], ["Si", 0.5007, 0.3338, 0.5326], ["Si", 0.6664, 0.6674, 0.5322], ["Si", 0.834, 0.001, 0.533], ["Si", 0.6674, 0.167, 0.5333], ["Si", 0.834, 0.5013, 0.5328], ["Si", 0.001, 0.8344, 0.5331], ["Si", 0.0004, 0.3352, 0.5334], ["C", 0.1667, 0.5, 0.5197], ["C", 0.3333, 0.8333, 0.5197], ["C", 0.1667, 1.0, 0.5197], ["C", 0.3333, 0.3333, 0.5197], ["C", 0.5, 0.6667, 0.5197], ["C", 0.5, 0.1667, 0.5197], ["C", 0.6667, 0.5, 0.5197], ["C", 0.8333, 0.8333, 0.5197], ["C", 0.6667, 1.0, 0.5197], ["C", 0.8333, 0.3333, 0.5197], ["C", 0.0, 0.6667, 0.5197], ["C", 0.0, 0.1667, 0.5197], ["Si", 0.1667, 0.5, 0.4791], ["Si", 0.3333, 0.8333, 0.4791], ["Si", 0.1667, 1.0, 0.4791], ["Si", 0.3333, 0.3333, 0.4791], ["Si", 0.5, 0.6667, 0.4791], ["Si", 0.5, 0.1667, 0.4791], ["Si", 0.6667, 0.5, 0.4791], ["Si", 0.8333, 0.8333, 0.4791], ["Si", 0.6667, 1.0, 0.4791], ["Si", 0.8333, 0.3333, 0.4791], ["Si", 0.0, 0.6667, 0.4791], ["Si", 0.0, 0.1667, 0.4791], ["C", 0.1667, 0.6667, 0.4656], ["C", 0.3333, 0.0, 0.4656], ["C", 0.1667, 0.1667, 0.4656], ["C", 0.3333, 0.5, 0.4656], ["C", 0.5, 0.8333, 0.4656], ["C", 0.5, 0.3333, 0.4656], ["C", 0.6667, 0.6667, 0.4656], ["C", 0.8333, 0.0, 0.4656], ["C", 0.6667, 0.1667, 0.4656], ["C", 0.8333, 0.5, 0.4656], ["C", 0.0, 0.8333, 0.4656], ["C", 0.0, 0.3333, 0.4656], ["Si", 0.1667, 0.6667, 0.4252], ["Si", 0.3333, 0.0, 0.4252], ["Si", 0.1667, 0.1667, 0.4252], ["Si", 0.3333, 0.5, 0.4252], ["Si", 0.5, 0.8333, 0.4252], ["Si", 0.5, 0.3333, 0.4252], ["Si", 0.6667, 0.6667, 0.4252], ["Si", 0.8333, 0.0, 0.4252], ["Si", 0.6667, 0.1667, 0.4252], ["Si", 0.8333, 0.5, 0.4252], ["Si", 0.0, 0.8333, 0.4252], ["Si", 0.0, 0.3333, 0.4252], ["C", 1.0, 0.5, 0.4118], ["C", 0.1667, 0.8333, 0.4118], ["C", 0.0, 0.0, 0.4118], ["C", 0.1667, 0.3333, 0.4118], ["C", 0.3333, 0.6667, 0.4118], ["C", 0.3333, 0.1667, 0.4118], ["C", 0.5, 0.5, 0.4118], ["C", 0.6667, 0.8333, 0.4118], ["C", 0.5, 1.0, 0.4118], ["C", 0.6667, 0.3333, 0.4118], ["C", 0.8333, 0.6667, 0.4118], ["C", 0.8333, 0.1667, 0.4118], ["Si", 1.0, 0.5, 0.3713], ["Si", 0.1667, 0.8333, 0.3713], ["Si", 0.0, 0.0, 0.3713], ["Si", 0.1667, 0.3333, 0.3713], ["Si", 0.3333, 0.6667, 0.3713], ["Si", 0.3333, 0.1667, 0.3713], ["Si", 0.5, 0.5, 0.3713], ["Si", 0.6667, 0.8333, 0.3713], ["Si", 0.5, 1.0, 0.3713], ["Si", 0.6667, 0.3333, 0.3713], ["Si", 0.8333, 0.6667, 0.3713], ["Si", 0.8333, 0.1667, 0.3713], ["C", 0.1667, 0.6667, 0.3578], ["C", 0.3333, 0.0, 0.3578], ["C", 0.1667, 0.1667, 0.3578], ["C", 0.3333, 0.5, 0.3578], ["C", 0.5, 0.8333, 0.3578], ["C", 0.5, 0.3333, 0.3578], ["C", 0.6667, 0.6667, 0.3578], ["C", 0.8333, 0.0, 0.3578], ["C", 0.6667, 0.1667, 0.3578], ["C", 0.8333, 0.5, 0.3578], ["C", 0.0, 0.8333, 0.3578], ["C", 0.0, 0.3333, 0.3578], ["H", 0.1667, 0.6667, 0.3348], ["H", 0.3333, 0.0, 0.3348], ["H", 0.1667, 0.1667, 0.3348], ["H", 0.3333, 0.5, 0.3348], ["H", 0.5, 0.8333, 0.3348], ["H", 0.5, 0.3333, 0.3348], ["H", 0.6667, 0.6667, 0.3348], ["H", 0.8333, 0.0, 0.3348], ["H", 0.6667, 0.1667, 0.3348], ["H", 0.8333, 0.5, 0.3348], ["H", 0.0, 0.8333, 0.3348], ["H", 0.0, 0.3333, 0.3348], ["Si", 0.0021, 0.5075, 0.9979], ["Si", 0.1653, 0.8327, 0.9994], ["Si", 0.0006, 0.998, 0.0022], ["Si", 0.1657, 0.333, 0.9988], ["Si", 0.332, 0.6705, 0.0012], ["Si", 0.3358, 0.1709, 0.9983], ["Si", 0.5044, 0.5064, 0.9993], ["Si", 0.6625, 0.8344, 0.0005], ["Si", 0.497, 0.9949, 0.9992], ["Si", 0.6675, 0.3352, 0.999], ["Si", 0.8331, 0.6748, 0.9996], ["Si", 0.8303, 0.1676, 0.9993], ["C", 0.1645, 0.6672, 0.0141], ["C", 0.3326, 0.0016, 0.0125], ["C", 0.1684, 0.1691, 0.0136], ["C", 0.3323, 0.5, 0.0125], ["C", 0.4987, 0.8334, 0.0152], ["C", 0.5022, 0.3369, 0.0128], ["C", 0.6669, 0.6708, 0.0143], ["C", 0.8314, 0.0016, 0.0138], ["C", 0.6642, 0.1666, 0.0129], ["C", 0.833, 0.5037, 0.0124], ["C", 0.0009, 0.8333, 0.0148], ["C", 0.9991, 0.3366, 0.0122], ["Si", 0.1657, 0.6664, 0.0538], ["Si", 0.3331, 0.0004, 0.0531], ["Si", 0.1676, 0.1674, 0.0536], ["Si", 0.3329, 0.4995, 0.0533], ["Si", 0.5, 0.8335, 0.0544], ["Si", 0.5006, 0.3339, 0.0533], ["Si", 0.6667, 0.6673, 0.0539], ["Si", 0.8325, 0.0004, 0.0539], ["Si", 0.6662, 0.1665, 0.0533], ["Si", 0.8333, 0.5007, 0.0531], ["Si", 0.0003, 0.8329, 0.0542], ["Si", 0.9999, 0.3342, 0.053], ["C", 0.1667, 0.5, 0.0673], ["C", 0.3333, 0.8333, 0.0673], ["C", 0.1667, 1.0, 0.0673], ["C", 0.3333, 0.3333, 0.0673], ["C", 0.5, 0.6667, 0.0673], ["C", 0.5, 0.1667, 0.0673], ["C", 0.6667, 0.5, 0.0673], ["C", 0.8333, 0.8333, 0.0673], ["C", 0.6667, 1.0, 0.0673], ["C", 0.8333, 0.3333, 0.0673], ["C", 0.0, 0.6667, 0.0673], ["C", 0.0, 0.1667, 0.0673], ["Si", 0.1667, 0.5, 0.1079], ["Si", 0.3333, 0.8333, 0.1079], ["Si", 0.1667, 1.0, 0.1079], ["Si", 0.3333, 0.3333, 0.1079], ["Si", 0.5, 0.6667, 0.1079], ["Si", 0.5, 0.1667, 0.1079], ["Si", 0.6667, 0.5, 0.1079], ["Si", 0.8333, 0.8333, 0.1079], ["Si", 0.6667, 1.0, 0.1079], ["Si", 0.8333, 0.3333, 0.1079], ["Si", 0.0, 0.6667, 0.1079], ["Si", 0.0, 0.1667, 0.1079], ["C", 0.1667, 0.6667, 0.1214], ["C", 0.3333, 0.0, 0.1214], ["C", 0.1667, 0.1667, 0.1214], ["C", 0.3333, 0.5, 0.1214], ["C", 0.5, 0.8333, 0.1214], ["C", 0.5, 0.3333, 0.1214], ["C", 0.6667, 0.6667, 0.1214], ["C", 0.8333, 0.0, 0.1214], ["C", 0.6667, 0.1667, 0.1214], ["C", 0.8333, 0.5, 0.1214], ["C", 0.0, 0.8333, 0.1214], ["C", 0.0, 0.3333, 0.1214], ["Si", 0.1667, 0.6667, 0.1618], ["Si", 0.3333, 0.0, 0.1618], ["Si", 0.1667, 0.1667, 0.1618], ["Si", 0.3333, 0.5, 0.1618], ["Si", 0.5, 0.8333, 0.1618], ["Si", 0.5, 0.3333, 0.1618], ["Si", 0.6667, 0.6667, 0.1618], ["Si", 0.8333, 0.0, 0.1618], ["Si", 0.6667, 0.1667, 0.1618], ["Si", 0.8333, 0.5, 0.1618], ["Si", 0.0, 0.8333, 0.1618], ["Si", 0.0, 0.3333, 0.1618], ["C", 1.0, 0.5, 0.1752], ["C", 0.1667, 0.8333, 0.1752], ["C", 0.0, 0.0, 0.1752], ["C", 0.1667, 0.3333, 0.1752], ["C", 0.3333, 0.6667, 0.1752], ["C", 0.3333, 0.1667, 0.1752], ["C", 0.5, 0.5, 0.1752], ["C", 0.6667, 0.8333, 0.1752], ["C", 0.5, 1.0, 0.1752], ["C", 0.6667, 0.3333, 0.1752], ["C", 0.8333, 0.6667, 0.1752], ["C", 0.8333, 0.1667, 0.1752], ["Si", 1.0, 0.5, 0.2157], ["Si", 0.1667, 0.8333, 0.2157], ["Si", 0.0, 0.0, 0.2157], ["Si", 0.1667, 0.3333, 0.2157], ["Si", 0.3333, 0.6667, 0.2157], ["Si", 0.3333, 0.1667, 0.2157], ["Si", 0.5, 0.5, 0.2157], ["Si", 0.6667, 0.8333, 0.2157], ["Si", 0.5, 1.0, 0.2157], ["Si", 0.6667, 0.3333, 0.2157], ["Si", 0.8333, 0.6667, 0.2157], ["Si", 0.8333, 0.1667, 0.2157], ["C", 0.1667, 0.6667, 0.2292], ["C", 0.3333, 0.0, 0.2292], ["C", 0.1667, 0.1667, 0.2292], ["C", 0.3333, 0.5, 0.2292], ["C", 0.5, 0.8333, 0.2292], ["C", 0.5, 0.3333, 0.2292], ["C", 0.6667, 0.6667, 0.2292], ["C", 0.8333, 0.0, 0.2292], ["C", 0.6667, 0.1667, 0.2292], ["C", 0.8333, 0.5, 0.2292], ["C", 0.0, 0.8333, 0.2292], ["C", 0.0, 0.3333, 0.2292], ["H", 0.1667, 0.6667, 0.2522], ["H", 0.3333, 0.0, 0.2522], ["H", 0.1667, 0.1667, 0.2522], ["H", 0.3333, 0.5, 0.2522], ["H", 0.5, 0.8333, 0.2522], ["H", 0.5, 0.3333, 0.2522], ["H", 0.6667, 0.6667, 0.2522], ["H", 0.8333, 0.0, 0.2522], ["H", 0.6667, 0.1667, 0.2522], ["H", 0.8333, 0.5, 0.2522], ["H", 0.0, 0.8333, 0.2522], ["H", 0.0, 0.3333, 0.2522], ["O", 0.8287, 0.835, 0.8691], ["N", 0.4805, 0.0274, 0.7255], ["O", 0.2321, 0.5664, 0.7973], ["N", 0.7547, 0.8758, 0.7626], ["O", 0.7184, 0.7216, 0.9175], ["N", 0.3169, 0.414, 0.7626], ["Ge", 0.6975, 0.1934, 0.6398], ["N", 0.9986, 0.5189, 0.9607], ["N", 0.5711, 0.9293, 0.9155], ["N", 0.8137, 0.6712, 0.6222], ["B", 0.8582, 0.3478, 0.766], ["O", 0.9659, 0.6677, 0.7284], ["O", 0.0443, 0.5082, 0.8425], ["N", 0.2649, 0.5065, 0.6768], ["Ge", 0.7068, 0.1227, 0.8283], ["Ge", 0.3006, 0.6738, 0.6589], ["Ge", 0.2396, 0.301, 0.7291], ["O", 0.241, 0.6527, 0.7416], ["Ge", 0.8845, 0.8551, 0.9387], ["N", 0.3435, 0.6972, 0.6239], ["O", 0.9633, 0.9245, 0.7359], ["N", 0.8516, 0.6272, 0.8244], ["B", 0.7799, 0.3772, 0.6915], ["O", 0.1664, 0.87, 0.624], ["N", 0.7757, 0.2397, 0.9123], ["B", 0.7405, 0.2516, 0.883], ["O", 0.0187, 0.9497, 0.8243], ["Ge", 0.503, 0.6675, 0.8483], ["O", 0.0026, 0.0881, 0.7739], ["O", 0.112, 0.6211, 0.6766], ["O", 0.8374, 0.6987, 0.9655], ["O", 0.5224, 0.5234, 0.9654], ["B", 0.6744, 0.7219, 0.7474], ["O", 0.6484, 0.8335, 0.9654], ["O", 0.6957, 0.2379, 0.6765], ["O", 0.9879, 0.3535, 0.7712], ["O", 0.8278, 0.9392, 0.69], ["Ge", 0.3197, 0.8491, 0.7451], ["N", 0.6558, 0.1184, 0.8657], ["N", 0.6983, 0.6918, 0.714], ["O", 0.3256, 0.517, 0.8483], ["Ge", 0.8379, 0.3685, 0.9426], ["Ge", 0.6925, 0.6031, 0.8034], ["O", 0.3343, 0.9289, 0.8815], ["O", 0.8514, 0.5169, 0.92], ["Ge", 0.1669, 0.4611, 0.8286], ["O", 0.1542, 0.3258, 0.6223], ["N", 0.314, 0.8967, 0.7807], ["B", 0.7369, 0.737, 0.6357], ["B", 0.3681, 0.4643, 0.6835], ["O", 0.8009, 0.6177, 0.8809], ["O", 0.4983, 0.974, 0.9652], ["O", 0.8172, 0.0437, 0.8192], ["N", 0.84, 0.1628, 0.6242], ["Ge", 0.0497, 0.6934, 0.9376], ["Ge", 0.0682, 0.118, 0.8095], ["O", 0.5376, 0.0413, 0.625], ["O", 0.4638, 0.252, 0.7599], ["O", 0.2235, 0.8587, 0.714], ["O", 0.0159, 0.0186, 0.6216], ["Ge", 0.8621, 0.465, 0.8368], ["Ge", 0.0545, 0.7262, 0.6965], ["Ge", 0.8262, 0.5195, 0.6363], ["B", 0.4272, 0.5347, 0.7428], ["B", 0.4361, 0.3757, 0.6367], ["B", 0.1936, 0.8137, 0.8853], ["N", 0.4505, 0.4122, 0.668], ["O", 0.7356, 0.2235, 0.7567], ["B", 0.7458, 0.7904, 0.6899], ["O", 0.9794, 0.2633, 0.6727], ["N", 0.0006, 0.9975, 0.9665], ["N", 0.0286, 0.8579, 0.678], ["O", 0.0763, 0.2701, 0.8268], ["O", 0.1032, 0.1169, 0.6667], ["B", 0.8103, 0.5081, 0.8919], ["O", 0.3491, 0.1904, 0.964], ["O", 0.3293, 0.057, 0.6672], ["N", 0.5718, 0.9822, 0.8037], ["O", 0.0925, 0.7985, 0.8651], ["N", 0.8431, 0.1806, 0.9619], ["B", 0.9082, 0.9664, 0.7579], ["Ge", 0.0092, 0.1848, 0.6421], ["Ge", 0.5065, 0.9449, 0.8807], ["O", 0.9867, 0.5255, 0.6229], ["O", 0.3317, 0.6867, 0.9671], ["O", 0.3602, 0.237, 0.6239], ["Ge", 0.9464, 0.7999, 0.8482], ["O", 0.5847, 0.6259, 0.8758], ["Ge", 0.7998, 0.5488, 0.7435], ["O", 0.4142, 0.8309, 0.6797], ["O", 0.1887, 0.1334, 0.7173], ["N", 0.6174, 0.7184, 0.8155], ["O", 0.8551, 0.473, 0.7701], ["Ge", 0.0126, 0.9945, 0.7007], ["O", 0.4334, 0.6444, 0.9233], ["O", 0.6944, 0.8207, 0.6212], ["O", 0.168, 0.7185, 0.908], ["O", 0.5159, 0.6693, 0.751], ["O", 0.8023, 0.5094, 0.6741], ["N", 0.4125, 0.4634, 0.7149], ["Ge", 0.5808, 0.2125, 0.7398], ["Ge", 0.0735, 0.4259, 0.691], ["Ge", 0.4618, 0.2205, 0.9316], ["N", 0.8984, 0.0339, 0.9198], ["Ge", 0.1493, 0.9831, 0.65], ["O", 0.2586, 0.1845, 0.8047], ["Ge", 0.3884, 0.9732, 0.6907], ["O", 0.1611, 0.8209, 0.9652], ["N", 0.7074, 0.6173, 0.7641], ["Ge", 0.5376, 0.5647, 0.928], ["Ge", 0.1667, 0.4932, 0.7634], ["O", 0.5062, 0.3975, 0.9162], ["N", 0.6751, 0.3899, 0.7166], ["O", 0.1538, 0.3153, 0.9635], ["O", 0.4846, 0.8183, 0.8548], ["B", 0.7355, 0.7058, 0.8846], ["Ge", 0.599, 0.5006, 0.6966], ["O", 0.6749, 0.3298, 0.9635], ["Ge", 0.4005, 0.3226, 0.7869], ["N", 0.7871, 0.3944, 0.8724], ["B", 0.4401, 0.9411, 0.7928], ["O", 0.501, 0.4959, 0.6199], ["O", 0.7035, 0.7125, 0.6643], ["Ge", 0.7489, 0.0689, 0.9261], ["O", 0.0062, 0.8184, 0.9213], ["N", 0.686, 0.3445, 0.6228], ["O", 0.5396, 0.4273, 0.8106], ["O", 0.7773, 0.3016, 0.816], ["Ge", 0.4828, 0.804, 0.9455], ["O", 0.9095, 0.4076, 0.7059], ["Ge", 0.0035, 0.152, 0.9502], ["Ge", 0.6867, 0.8929, 0.7974], ["O", 0.1213, 0.3738, 0.7259]]}, "structure_after_r2scan": {"lattice_angstrom": [[9.228, 5.328, 0.0], [-9.228, 5.328, 0.0], [0.0, 0.0, 46.686]], "sites_fractional": [["Si", 0.9988, 0.505, 0.5878], ["Si", 0.1679, 0.84, 0.5882], ["Si", 0.9997, 0.0036, 0.5861], ["Si", 0.1642, 0.3341, 0.5866], ["Si", 0.3318, 0.6672, 0.5894], ["Si", 0.3389, 0.1766, 0.5878], ["Si", 0.4979, 0.4977, 0.5853], ["Si", 0.6695, 0.8303, 0.5873], ["Si", 0.504, 0.0029, 0.5882], ["Si", 0.6677, 0.3342, 0.5855], ["Si", 0.8303, 0.6683, 0.5859], ["Si", 0.8325, 0.1667, 0.5856], ["C", 0.1667, 0.6713, 0.5749], ["C", 0.3363, 0.0052, 0.5755], ["C", 0.1691, 0.169, 0.5736], ["C", 0.3318, 0.5005, 0.574], ["C", 0.502, 0.8343, 0.5754], ["C", 0.5023, 0.3348, 0.5722], ["C", 0.6639, 0.6651, 0.5725], ["C", 0.8324, 0.9997, 0.5729], ["C", 0.6667, 0.1673, 0.5728], ["C", 0.8334, 0.503, 0.573], ["C", 0.9998, 0.8359, 0.5742], ["C", 0.9994, 0.3374, 0.5736], ["Si", 0.1666, 0.6675, 0.5339], ["Si", 0.334, 0.0011, 0.5339], ["Si", 0.1675, 0.167, 0.5332], ["Si", 0.3327, 0.5003, 0.5333], ["Si", 0.5004, 0.8334, 0.534], ["Si", 0.5002, 0.3332, 0.5325], ["Si", 0.6659, 0.6662, 0.5326], ["Si", 0.8327, 0.9995, 0.5328], ["Si", 0.6665, 0.1664, 0.5328], ["Si", 0.8334, 0.5005, 0.5328], ["Si", 0.0, 0.8337, 0.5333], ["Si", 0.0, 0.3346, 0.5332], ["C", 0.1667, 0.5, 0.5197], ["C", 0.3333, 0.8333, 0.5197], ["C", 0.1667, 1.0, 0.5197], ["C", 0.3333, 0.3333, 0.5197], ["C", 0.5, 0.6667, 0.5197], ["C", 0.5, 0.1667, 0.5197], ["C", 0.6667, 0.5, 0.5197], ["C", 0.8333, 0.8333, 0.5197], ["C", 0.6667, 1.0, 0.5197], ["C", 0.8333, 0.3333, 0.5197], ["C", 0.0, 0.6667, 0.5197], ["C", 0.0, 0.1667, 0.5197], ["Si", 0.1667, 0.5, 0.4791], ["Si", 0.3333, 0.8333, 0.4791], ["Si", 0.1667, 1.0, 0.4791], ["Si", 0.3333, 0.3333, 0.4791], ["Si", 0.5, 0.6667, 0.4791], ["Si", 0.5, 0.1667, 0.4791], ["Si", 0.6667, 0.5, 0.4791], ["Si", 0.8333, 0.8333, 0.4791], ["Si", 0.6667, 1.0, 0.4791], ["Si", 0.8333, 0.3333, 0.4791], ["Si", 0.0, 0.6667, 0.4791], ["Si", 0.0, 0.1667, 0.4791], ["C", 0.1667, 0.6667, 0.4656], ["C", 0.3333, 0.0, 0.4656], ["C", 0.1667, 0.1667, 0.4656], ["C", 0.3333, 0.5, 0.4656], ["C", 0.5, 0.8333, 0.4656], ["C", 0.5, 0.3333, 0.4656], ["C", 0.6667, 0.6667, 0.4656], ["C", 0.8333, 0.0, 0.4656], ["C", 0.6667, 0.1667, 0.4656], ["C", 0.8333, 0.5, 0.4656], ["C", 0.0, 0.8333, 0.4656], ["C", 0.0, 0.3333, 0.4656], ["Si", 0.1667, 0.6667, 0.4252], ["Si", 0.3333, 0.0, 0.4252], ["Si", 0.1667, 0.1667, 0.4252], ["Si", 0.3333, 0.5, 0.4252], ["Si", 0.5, 0.8333, 0.4252], ["Si", 0.5, 0.3333, 0.4252], ["Si", 0.6667, 0.6667, 0.4252], ["Si", 0.8333, 0.0, 0.4252], ["Si", 0.6667, 0.1667, 0.4252], ["Si", 0.8333, 0.5, 0.4252], ["Si", 0.0, 0.8333, 0.4252], ["Si", 0.0, 0.3333, 0.4252], ["C", 1.0, 0.5, 0.4118], ["C", 0.1667, 0.8333, 0.4118], ["C", 0.0, 0.0, 0.4118], ["C", 0.1667, 0.3333, 0.4118], ["C", 0.3333, 0.6667, 0.4118], ["C", 0.3333, 0.1667, 0.4118], ["C", 0.5, 0.5, 0.4118], ["C", 0.6667, 0.8333, 0.4118], ["C", 0.5, 1.0, 0.4118], ["C", 0.6667, 0.3333, 0.4118], ["C", 0.8333, 0.6667, 0.4118], ["C", 0.8333, 0.1667, 0.4118], ["Si", 1.0, 0.5, 0.3713], ["Si", 0.1667, 0.8333, 0.3713], ["Si", 0.0, 0.0, 0.3713], ["Si", 0.1667, 0.3333, 0.3713], ["Si", 0.3333, 0.6667, 0.3713], ["Si", 0.3333, 0.1667, 0.3713], ["Si", 0.5, 0.5, 0.3713], ["Si", 0.6667, 0.8333, 0.3713], ["Si", 0.5, 1.0, 0.3713], ["Si", 0.6667, 0.3333, 0.3713], ["Si", 0.8333, 0.6667, 0.3713], ["Si", 0.8333, 0.1667, 0.3713], ["C", 0.1667, 0.6667, 0.3578], ["C", 0.3333, 0.0, 0.3578], ["C", 0.1667, 0.1667, 0.3578], ["C", 0.3333, 0.5, 0.3578], ["C", 0.5, 0.8333, 0.3578], ["C", 0.5, 0.3333, 0.3578], ["C", 0.6667, 0.6667, 0.3578], ["C", 0.8333, 0.0, 0.3578], ["C", 0.6667, 0.1667, 0.3578], ["C", 0.8333, 0.5, 0.3578], ["C", 0.0, 0.8333, 0.3578], ["C", 0.0, 0.3333, 0.3578], ["H", 0.1667, 0.6667, 0.3348], ["H", 0.3333, 0.0, 0.3348], ["H", 0.1667, 0.1667, 0.3348], ["H", 0.3333, 0.5, 0.3348], ["H", 0.5, 0.8333, 0.3348], ["H", 0.5, 0.3333, 0.3348], ["H", 0.6667, 0.6667, 0.3348], ["H", 0.8333, 0.0, 0.3348], ["H", 0.6667, 0.1667, 0.3348], ["H", 0.8333, 0.5, 0.3348], ["H", 0.0, 0.8333, 0.3348], ["H", 0.0, 0.3333, 0.3348], ["Si", 0.0019, 0.5027, 0.999], ["Si", 0.1652, 0.8292, 0.9999], ["Si", 0.0011, 0.993, 0.0014], ["Si", 0.1634, 0.3272, 0.998], ["Si", 0.3309, 0.6675, 0.0008], ["Si", 0.3365, 0.1642, 0.9995], ["Si", 0.5038, 0.4996, 0.9991], ["Si", 0.6588, 0.829, 0.0003], ["Si", 0.501, 0.0008, 0.9987], ["Si", 0.6686, 0.3339, 0.0019], ["Si", 0.8318, 0.6713, 0.0003], ["Si", 0.8317, 0.166, 0.0008], ["C", 0.1655, 0.6645, 0.014], ["C", 0.3333, 0.998, 0.0127], ["C", 0.169, 0.1656, 0.0128], ["C", 0.3326, 0.4971, 0.0111], ["C", 0.4976, 0.8337, 0.0138], ["C", 0.5009, 0.3325, 0.0134], ["C", 0.6641, 0.6667, 0.0139], ["C", 0.8307, 0.9969, 0.0128], ["C", 0.6667, 0.1668, 0.0139], ["C", 0.834, 0.5024, 0.0129], ["C", 0.0008, 0.8301, 0.0147], ["C", 0.0005, 0.3335, 0.0126], ["Si", 0.1659, 0.6659, 0.054], ["Si", 0.333, 0.9993, 0.0534], ["Si", 0.1676, 0.1665, 0.0536], ["Si", 0.3328, 0.4988, 0.053], ["Si", 0.4994, 0.8337, 0.054], ["Si", 0.4999, 0.3331, 0.054], ["Si", 0.6659, 0.6666, 0.054], ["Si", 0.8321, 0.9991, 0.0537], ["Si", 0.6665, 0.1662, 0.0541], ["Si", 0.8335, 0.5006, 0.0537], ["Si", 0.0002, 0.8325, 0.0543], ["Si", 0.0004, 0.3337, 0.0535], ["C", 0.1667, 0.5, 0.0673], ["C", 0.3333, 0.8333, 0.0673], ["C", 0.1667, 1.0, 0.0673], ["C", 0.3333, 0.3333, 0.0673], ["C", 0.5, 0.6667, 0.0673], ["C", 0.5, 0.1667, 0.0673], ["C", 0.6667, 0.5, 0.0673], ["C", 0.8333, 0.8333, 0.0673], ["C", 0.6667, 1.0, 0.0673], ["C", 0.8333, 0.3333, 0.0673], ["C", 0.0, 0.6667, 0.0673], ["C", 0.0, 0.1667, 0.0673], ["Si", 0.1667, 0.5, 0.1079], ["Si", 0.3333, 0.8333, 0.1079], ["Si", 0.1667, 1.0, 0.1079], ["Si", 0.3333, 0.3333, 0.1079], ["Si", 0.5, 0.6667, 0.1079], ["Si", 0.5, 0.1667, 0.1079], ["Si", 0.6667, 0.5, 0.1079], ["Si", 0.8333, 0.8333, 0.1079], ["Si", 0.6667, 1.0, 0.1079], ["Si", 0.8333, 0.3333, 0.1079], ["Si", 0.0, 0.6667, 0.1079], ["Si", 0.0, 0.1667, 0.1079], ["C", 0.1667, 0.6667, 0.1214], ["C", 0.3333, 0.0, 0.1214], ["C", 0.1667, 0.1667, 0.1214], ["C", 0.3333, 0.5, 0.1214], ["C", 0.5, 0.8333, 0.1214], ["C", 0.5, 0.3333, 0.1214], ["C", 0.6667, 0.6667, 0.1214], ["C", 0.8333, 0.0, 0.1214], ["C", 0.6667, 0.1667, 0.1214], ["C", 0.8333, 0.5, 0.1214], ["C", 0.0, 0.8333, 0.1214], ["C", 0.0, 0.3333, 0.1214], ["Si", 0.1667, 0.6667, 0.1618], ["Si", 0.3333, 0.0, 0.1618], ["Si", 0.1667, 0.1667, 0.1618], ["Si", 0.3333, 0.5, 0.1618], ["Si", 0.5, 0.8333, 0.1618], ["Si", 0.5, 0.3333, 0.1618], ["Si", 0.6667, 0.6667, 0.1618], ["Si", 0.8333, 0.0, 0.1618], ["Si", 0.6667, 0.1667, 0.1618], ["Si", 0.8333, 0.5, 0.1618], ["Si", 0.0, 0.8333, 0.1618], ["Si", 0.0, 0.3333, 0.1618], ["C", 1.0, 0.5, 0.1752], ["C", 0.1667, 0.8333, 0.1752], ["C", 0.0, 0.0, 0.1752], ["C", 0.1667, 0.3333, 0.1752], ["C", 0.3333, 0.6667, 0.1752], ["C", 0.3333, 0.1667, 0.1752], ["C", 0.5, 0.5, 0.1752], ["C", 0.6667, 0.8333, 0.1752], ["C", 0.5, 1.0, 0.1752], ["C", 0.6667, 0.3333, 0.1752], ["C", 0.8333, 0.6667, 0.1752], ["C", 0.8333, 0.1667, 0.1752], ["Si", 1.0, 0.5, 0.2157], ["Si", 0.1667, 0.8333, 0.2157], ["Si", 0.0, 0.0, 0.2157], ["Si", 0.1667, 0.3333, 0.2157], ["Si", 0.3333, 0.6667, 0.2157], ["Si", 0.3333, 0.1667, 0.2157], ["Si", 0.5, 0.5, 0.2157], ["Si", 0.6667, 0.8333, 0.2157], ["Si", 0.5, 1.0, 0.2157], ["Si", 0.6667, 0.3333, 0.2157], ["Si", 0.8333, 0.6667, 0.2157], ["Si", 0.8333, 0.1667, 0.2157], ["C", 0.1667, 0.6667, 0.2292], ["C", 0.3333, 0.0, 0.2292], ["C", 0.1667, 0.1667, 0.2292], ["C", 0.3333, 0.5, 0.2292], ["C", 0.5, 0.8333, 0.2292], ["C", 0.5, 0.3333, 0.2292], ["C", 0.6667, 0.6667, 0.2292], ["C", 0.8333, 0.0, 0.2292], ["C", 0.6667, 0.1667, 0.2292], ["C", 0.8333, 0.5, 0.2292], ["C", 0.0, 0.8333, 0.2292], ["C", 0.0, 0.3333, 0.2292], ["H", 0.1667, 0.6667, 0.2522], ["H", 0.3333, 0.0, 0.2522], ["H", 0.1667, 0.1667, 0.2522], ["H", 0.3333, 0.5, 0.2522], ["H", 0.5, 0.8333, 0.2522], ["H", 0.5, 0.3333, 0.2522], ["H", 0.6667, 0.6667, 0.2522], ["H", 0.8333, 0.0, 0.2522], ["H", 0.6667, 0.1667, 0.2522], ["H", 0.8333, 0.5, 0.2522], ["H", 0.0, 0.8333, 0.2522], ["H", 0.0, 0.3333, 0.2522], ["O", 0.8227, 0.7787, 0.8683], ["N", 0.4906, 0.9624, 0.7291], ["O", 0.2412, 0.4971, 0.7989], ["N", 0.7577, 0.811, 0.7634], ["O", 0.7172, 0.6793, 0.9171], ["N", 0.3179, 0.349, 0.7623], ["Ge", 0.682, 0.1752, 0.638], ["N", 0.9973, 0.5075, 0.9616], ["N", 0.5432, 0.8833, 0.9165], ["N", 0.8084, 0.6579, 0.6232], ["B", 0.864, 0.2837, 0.768], ["O", 0.9762, 0.598, 0.7316], ["O", 0.0477, 0.4525, 0.8419], ["N", 0.2744, 0.4466, 0.6758], ["Ge", 0.7135, 0.0626, 0.8297], ["Ge", 0.3121, 0.6173, 0.6595], ["Ge", 0.2434, 0.2398, 0.7284], ["O", 0.2467, 0.5873, 0.7437], ["Ge", 0.8854, 0.8375, 0.939], ["N", 0.3259, 0.6629, 0.6245], ["O", 0.968, 0.8559, 0.7373], ["N", 0.8491, 0.5649, 0.8243], ["B", 0.7791, 0.321, 0.6923], ["O", 0.1679, 0.8559, 0.6233], ["N", 0.7156, 0.195, 0.9159], ["B", 0.7208, 0.1999, 0.8838], ["O", 0.0169, 0.8824, 0.8236], ["Ge", 0.4981, 0.6063, 0.849], ["O", 0.0026, 0.025, 0.7743], ["O", 0.1248, 0.5621, 0.6786], ["O", 0.8322, 0.6905, 0.966], ["O", 0.5268, 0.495, 0.9649], ["B", 0.6772, 0.6584, 0.7478], ["O", 0.6354, 0.8198, 0.9643], ["O", 0.6902, 0.194, 0.6755], ["O", 0.9946, 0.2905, 0.7723], ["O", 0.8411, 0.8903, 0.6928], ["Ge", 0.324, 0.782, 0.7486], ["N", 0.653, 0.0654, 0.8666], ["N", 0.7044, 0.6366, 0.7141], ["O", 0.3219, 0.4558, 0.8509], ["Ge", 0.8433, 0.3475, 0.9439], ["Ge", 0.6878, 0.5372, 0.8038], ["O", 0.328, 0.8772, 0.8751], ["O", 0.862, 0.482, 0.9184], ["Ge", 0.1658, 0.395, 0.83], ["O", 0.1458, 0.3176, 0.6216], ["N", 0.3124, 0.8227, 0.7844], ["B", 0.7285, 0.7208, 0.6366], ["B", 0.382, 0.4116, 0.6837], ["O", 0.786, 0.5578, 0.8798], ["O", 0.5187, 0.0105, 0.9639], ["O", 0.8207, 0.98, 0.8201], ["N", 0.8314, 0.1614, 0.6227], ["Ge", 0.0618, 0.6822, 0.9389], ["Ge", 0.063, 0.0531, 0.8102], ["O", 0.5266, 0.0244, 0.6233], ["O", 0.4681, 0.1867, 0.7615], ["O", 0.2356, 0.7913, 0.7163], ["O", 0.9951, 0.0153, 0.6212], ["Ge", 0.8659, 0.4068, 0.8364], ["Ge", 0.0631, 0.6606, 0.6997], ["Ge", 0.8196, 0.5045, 0.6373], ["B", 0.4307, 0.4703, 0.7428], ["B", 0.4493, 0.351, 0.6358], ["B", 0.192, 0.7689, 0.8845], ["N", 0.4727, 0.3749, 0.6674], ["O", 0.7439, 0.1614, 0.7575], ["B", 0.7466, 0.7439, 0.6913], ["O", 0.992, 0.1984, 0.6733], ["N", 0.005, 0.9892, 0.9651], ["N", 0.039, 0.7894, 0.6806], ["O", 0.0736, 0.2047, 0.8285], ["O", 0.1208, 0.048, 0.6692], ["B", 0.8129, 0.4603, 0.8911], ["O", 0.3604, 0.1745, 0.9639], ["O", 0.3567, 0.9944, 0.6704], ["N", 0.5785, 0.9239, 0.8046], ["O", 0.0768, 0.7279, 0.8665], ["N", 0.8387, 0.1748, 0.9625], ["B", 0.9125, 0.9006, 0.7587], ["Ge", 0.9937, 0.1657, 0.6372], ["Ge", 0.498, 0.8915, 0.8796], ["O", 0.9795, 0.5135, 0.6232], ["O", 0.3248, 0.6795, 0.9659], ["O", 0.3635, 0.215, 0.6233], ["Ge", 0.9382, 0.7363, 0.8479], ["O", 0.5758, 0.5693, 0.8784], ["Ge", 0.8055, 0.4843, 0.7457], ["O", 0.4328, 0.7668, 0.6816], ["O", 0.1932, 0.068, 0.721], ["N", 0.6131, 0.6528, 0.8164], ["O", 0.8566, 0.4067, 0.7727], ["Ge", 0.0214, 0.9315, 0.7019], ["O", 0.4183, 0.5811, 0.9233], ["O", 0.6881, 0.807, 0.622], ["O", 0.1846, 0.7027, 0.9107], ["O", 0.5189, 0.6042, 0.7514], ["O", 0.7946, 0.4689, 0.6755], ["N", 0.4167, 0.4005, 0.7149], ["Ge", 0.5881, 0.1517, 0.7416], ["Ge", 0.0818, 0.3673, 0.6907], ["Ge", 0.5125, 0.2196, 0.9427], ["N", 0.8642, 0.0062, 0.9218], ["Ge", 0.177, 0.929, 0.6567], ["O", 0.2546, 0.1204, 0.8054], ["Ge", 0.4064, 0.905, 0.6945], ["O", 0.1633, 0.8169, 0.9655], ["N", 0.7083, 0.5525, 0.7646], ["Ge", 0.5438, 0.5227, 0.927], ["Ge", 0.1752, 0.426, 0.7649], ["O", 0.5205, 0.3487, 0.9175], ["N", 0.6822, 0.3316, 0.718], ["O", 0.1432, 0.3009, 0.9625], ["O", 0.4896, 0.763, 0.8555], ["B", 0.7318, 0.6545, 0.885], ["Ge", 0.6162, 0.4506, 0.6963], ["O", 0.6754, 0.3276, 0.9649], ["Ge", 0.3969, 0.2566, 0.7873], ["N", 0.7945, 0.3427, 0.8727], ["B", 0.4411, 0.8751, 0.7959], ["O", 0.4932, 0.4759, 0.6204], ["O", 0.6885, 0.6851, 0.6647], ["Ge", 0.708, 0.0314, 0.9329], ["O", 0.0005, 0.7907, 0.9208], ["N", 0.6752, 0.3326, 0.6231], ["O", 0.5366, 0.3609, 0.8111], ["O", 0.7851, 0.24, 0.8166], ["Ge", 0.4672, 0.743, 0.9422], ["O", 0.913, 0.3509, 0.7032], ["Ge", 0.9912, 0.1353, 0.9495], ["Ge", 0.6889, 0.8293, 0.7981], ["O", 0.1241, 0.3129, 0.7252]]}, "definitions": "The barrier for holes is the channel's valence edge less the insulator's, and that for electrons is the insulator's conduction edge less the channel's. By our own rule, the glass's valence edge passes over one filled level for every 20 anions, which in oxides usually puts it 0.2 to 0.7 eV under the highest, and with nitrogen can put it further. Its conduction edge passes over up to as many empty levels that are spread over fewer than ten atoms.", "notes_on_the_results": {"why_null": "Most of this design's stacks have no gap, so charge can cross their interfaces and pin the line-up. The mean barriers are left null, as are those of each stack with no gap."}, "run_times": ["r²SCAN and HSE06 on the channel's crystal (8 atoms): 8 s on 16 vCPUs (Intel Xeon).", "melt, quench and vibrations of the glass with PET-MAD, 6 runs (123 atoms): 2,557 to 3,940 s each on 4 vCPUs (AMD EPYC).", "r²SCAN relaxation of the glass in the DFT code, 6 runs (123 atoms): 211 to 598 s each on 16 vCPUs (Intel Xeon).", "levels of the glass in the DFT code, once with HSE06 and twice with dielectric-dependent PBE0, 6 runs (123 atoms): 546 to 910 s each on 16 vCPUs (Intel Xeon).", "melt and quench of the insulator on the channel with PET-MAD, 10 runs (301 atoms): 1,029 to 2,739 s each on 16 vCPUs (AMD EPYC, Intel Xeon).", "r²SCAN relaxation of the stack in the DFT code, 10 runs (397 atoms): 210 to 754 s each on 16 vCPUs (Intel Xeon)."]}